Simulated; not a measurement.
{"formula": "Cu3NbSe4", "space_group": "P-43m", "property": "relaxed structure and ground state", "method": {"name": "vdW-DF-cx", "program": "VASP 6.6.1", "in_general": "The crystal is relaxed with density functional theory in VASP, a plane-wave PAW code, using vdW-DF-cx, a nonlocal van der Waals functional, with spin. DFT starts from a learned potential's guess (PET-MAD or PET-OMat) where that lies near the starting structure, and from the starting structure too where the guess goes far. A few collinear magnetic orders are tried wherever a moment survives, and the relaxation keeps the starting symmetry unless such an order lowers it. All this is at 0 K, for perfectly ordered crystals, without zero-point energy, spin–orbit coupling or a Hubbard U. VASP gives the energies, forces and stresses, and our own optimiser moves the atoms and the cell, with the stress corrected for the finite cutoff."}, "structure": {"cell": {"a": 5.601}, "sites": [["Cu", "3c", 0, 0.5, 0.5], ["Nb", "1b", 0.5, 0.5, 0.5], ["Se", "4e", 0.2463, 0.2463, 0.2463]], "relaxed_in": "vdW-DF-cx", "starting_structure": "a calculated one from the Materials Project", "before_relaxation": {"space_group": "P-43m", "cell": {"a": 5.665}, "sites": [["Cu", "3c", 0, 0.5, 0.5], ["Nb", "1b", 0.5, 0.5, 0.5], ["Se", "4e", 0.2499, 0.2499, 0.2499]]}}, "values": {"volume_Å3_per_atom": 21.97, "density_g_per_cm3": 5.66, "formation_energy_eV_per_atom": -0.458, "band_gap_eV": 1.33, "least_direct_gap_eV": 1.76, "magnetic_order": "none"}, "notes_on_the_results": {"notes": ["Relaxed Cu₃NbSe₄: space group P-43m, 8 atoms in the primitive cell, 21.97 Å³ per atom, 5.66 g/cm³", "Neighbours: Cu has 4 Se at 2.44 Å and 2 Nb at 2.80 Å [CuSe₄ tetrahedron]. Nb has 4 Se at 2.46 Å and 6 Cu at 2.80 Å [NbSe₄ tetrahedron]. Se has 3 Cu at 2.44 Å and 1 Nb at 2.46 Å. The shortest Cu–Cu distance is 3.96 Å.", "Formation energy: −0.458 eV per atom, from fcc Cu (space group Fm-3m), bcc Nb (space group Im-3m) and trigonal Se (space group P3_121).", "Magnetism: no moments survive from a start with parallel spins.", "Band gap (vdW-DF-cx): 1.33 eV, indirect, from R to X. The least direct gap is 1.76 eV, at X."]}, "run_times": {"this_calculation": ["VASP, vdW-DF-cx single point, 2 runs (8 atoms): 29 s (108 k-points) and 33 s (32 k-points, spin-polarised, light settings) on 16 vCPUs (AMD EPYC).", "The learned potential PET-OMat, finite-difference Hessian to precondition DFT's relaxation (8 atoms): 10 s on 4 vCPUs (AMD EPYC).", "VASP, vdW-DF-cx relaxation (8 atoms, 32 k-points, 4 steps): 93 s on 16 vCPUs (Intel Xeon).", "VASP, vdW-DF-cx single point with band energies (8 atoms, 54 k-points, bands at 59 k-points): 65 s on 16 vCPUs (AMD EPYC).", "Together these used 59 vCPU-minutes."]}}